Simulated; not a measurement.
{"formula": "MgMoO4", "space_group": "P2/c", "property": "infrared spectrum", "method": {"name": "r²SCAN, from the harmonic vibrations at Γ and the Born charges", "program": "dft", "known_error": "In our tests of r²SCAN on 200 measured infrared and Raman lines of 41 crystals, half of the frequencies were within 1.6% and nine in ten within 7%, soft ones worst, but no intensity was compared with a measurement."}, "notes": ["By symmetry, the optical modes are 8Ag + 10Bg, seen in Raman spectra alone; and 7Au + 8Bu, seen in infrared spectra alone.", "The lines are at their harmonic, transverse frequencies. Stability away from Γ wasn't calculated. Only some are described one by one, mostly the strongest. Intensities are areas, averaged over directions and for a mole of the formula as it's written. A relative one has the largest as 100, and is null where symmetry forbids the line. Brackets give the direction of the field that is absorbed. Only the main shares of the kinetic energy are given. A line with no motion named may still stretch bonds.", "The remaining notes are on the crystal's structure and ground state.", "The gap in r²SCAN is typically 20 to 30% too narrow, by our tests."], "caution": "The crystal's structure or ground state is in some doubt; see the notes after the results.", "structure": {"cell": {"a": 4.69, "b": 5.701, "c": 4.884, "beta": 89.97}, "sites": [["Mg", "2e", 0, 0.1768, 0.25], ["Mo", "2f", 0.5, 0.6895, 0.25], ["O", "4g", 0.2438, 0.1217, 0.5975], ["O", "4g", 0.2836, 0.3932, 0.0592]], "relaxed_in": "r²SCAN", "starting_structure": "a calculated one from the Materials Cloud three-dimensional crystals database, as copied in the data set Massive Atomic Diversity"}, "values": {"infrared_active_lines": 15, "strongest_line_cm-1": 582, "its_intensity_km_per_mol": 1600, "total_intensity_km_per_mol": 6135, "highest_polar_longitudinal_frequency_cm-1": 923, "lines": [{"frequency_cm-1": 110, "symmetry": "Bg", "relative_intensity": null, "raman_active": true, "kinetic_energy": "Mo 78%, O 16%"}, {"frequency_cm-1": 244, "symmetry": "Bu (⊥ b)", "relative_intensity": 42, "raman_active": false, "kinetic_energy": "O 78%, Mo 20%"}, {"frequency_cm-1": 281, "symmetry": "Bu (⊥ b)", "relative_intensity": 14, "raman_active": false, "kinetic_energy": "O 75%"}, {"frequency_cm-1": 356, "symmetry": "Au (∥ b)", "relative_intensity": 17, "raman_active": false, "kinetic_energy": "O 81%, Mo 18%"}, {"frequency_cm-1": 363, "symmetry": "Bu (⊥ b)", "relative_intensity": 30, "raman_active": false, "kinetic_energy": "Mg 63%, O 31%"}, {"frequency_cm-1": 582, "symmetry": "Bu (⊥ b)", "relative_intensity": 100, "raman_active": false, "kinetic_energy": "O 82%, Mo 18%", "motion": "stretches Mo–O"}, {"frequency_cm-1": 672, "symmetry": "Au (∥ b)", "relative_intensity": 43, "raman_active": false, "kinetic_energy": "O 90%", "motion": "stretches Mo–O"}, {"frequency_cm-1": 786, "symmetry": "Bu (⊥ b)", "relative_intensity": 62, "raman_active": false, "kinetic_energy": "O 78%, Mo 21%", "motion": "stretches Mo–O"}, {"frequency_cm-1": 844, "symmetry": "Au (∥ b)", "relative_intensity": 15, "raman_active": false, "kinetic_energy": "O 99%", "motion": "stretches Mo–O"}, {"frequency_cm-1": 903, "symmetry": "Ag", "relative_intensity": null, "raman_active": true, "kinetic_energy": "O 92%", "motion": "stretches Mo–O"}], "all_absorbing_lines_cm-1": [184, 244, 263, 281, 307, 322, 356, 363, 431, 453, 497, 582, 672, 786, 844], "their_relative_intensities": [7, 42, 11, 14, 10, 7, 17, 30, 7, 7, 12, 100, 43, 62, 15]}, "ground_state": {"method": "r²SCAN", "program": "dft", "energy_above_hull_meV_per_atom": 6, "magnetic_order": "none"}, "notes_on_the_results": {"notes": ["The Born charges, as means over directions and each element's atoms, are 2.70 for Mg, 5.59 for Mo and −2.07 for O.", "The remaining notes are on the crystal's structure and ground state.", "The crystal lies 6 meV per atom above another structure of this formula, a measured one (COD 2300504) in space group C2/m."]}, "run_times": {"this_property": ["r²SCAN DFPT Γ-point phonons, permittivity and Born charges with their ground state (12 atoms, 108 k-points): 3.6 min on 16 vCPUs (AMD EPYC)."]}}